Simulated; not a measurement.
{"formula": "ScHfGa2", "space_group": "P4/mmm", "property": "relaxed structure and formation energy", "method": {"name": "r²SCAN", "program": "dft", "known_error": "On alloys and other crystals with few anions or none in our tests, it missed measured formation enthalpies by 0.05 eV per atom and volumes by 1.5% on average. Its competing phases and elements may have used any of our builds. Put on one zero, their energies agreed within 0.13 meV per atom in nine of ten, but about one magnetic run in fifty ended in another state."}, "notes": ["A learned potential took the relaxation's first steps, and DFT finished it. No distortion of lower symmetry was looked for, except any that an order of spins or orbitals brings, so the crystal may be unstable against one.", "The values with spin–orbit coupling rest on a further run, with no atom moved and the spins started along c. All the others leave it out.", "The hull is built from a list of measured and predicted phases of these elements, in the same method. Most of those were relaxed by a learned potential and then loosely by DFT, which in a few left the potential's cell as it was.", "In our tests the cohesive energies of 22 transition metals missed by 0.4 eV per atom on average, and a compound carries its elements' errors in proportion.", "The states at the Fermi level are averaged over about 0.1 eV.", "The formation energy is relative to hcp Sc (ferromagnetic in r²SCAN, unlike the real metal; the moments lower that metal by about 40 meV per Sc atom), hcp Hf and α-Ga.", "Our list of phases has no other structure of this formula, so none was compared.", "r²SCAN can give a metal moments that are too large, or that the real one lacks, and can choose the wrong order."], "caution": "Some of these results are doubtful; see the notes after them.", "values": {"formation_energy_eV_per_atom": -0.536, "energy_above_hull_meV_per_atom": 108, "cohesive_energy_eV_per_atom": 4.55, "band_gap_eV": 0.0, "states_at_fermi_level_per_eV_per_atom": 0.63, "unenhanced_sommerfeld_coefficient_mJ_per_K2_per_mol_of_atoms": 1.47, "density_g_per_cm3": 8.24, "volume_Å3_per_atom": 18.28, "magnetic_order": "ferromagnetic", "kind_of_order_is_decided_in_this_method": false, "net_moment_μB_per_formula_unit": 0.41, "formation_energy_with_spin_orbit_eV_per_atom": -0.535, "band_gap_with_spin_orbit_eV": 0.0, "states_at_fermi_level_with_spin_orbit_per_eV_per_atom": 0.63, "dimensions_of_bonding": 3, "is_polar": false, "nearest_neighbours_Å": {"Hf–Ga": 2.92, "Sc–Ga": 2.94}, "neighbours": {"Sc": "8 Ga at 2.94 Å and 4 Sc at 3.01 Å [cuboctahedron]", "Hf": "8 Ga at 2.92 Å and 4 Hf at 3.01 Å [cuboctahedron]", "Ga": "4 Hf at 2.92 Å, 4 Sc at 2.94 Å and 4 Ga at 3.01 Å [cuboctahedron]"}, "lowest_mixture_of_other_formulas": [{"formula": "HfGa", "space_group": "I4_1/amd", "share_of_atoms": 0.5, "formation_energy_eV_per_atom": -0.604, "structure_is_by_analogy": true}, {"formula": "ScGa", "space_group": "Cmcm", "share_of_atoms": 0.5, "formation_energy_eV_per_atom": -0.683, "structure_is_from": "the Materials Project"}], "energy_above_that_mixture_meV_per_atom": 108}, "structure": {"cell": {"a": 3.015, "c": 8.044}, "sites": [["Sc", "1a", 0, 0, 0], ["Hf", "1b", 0, 0, 0.5], ["Ga", "2h", 0.5, 0.5, 0.2515]], "relaxed_in": "r²SCAN", "before_relaxation": {"source": "a calculated one from the Alexandria database", "space_group": "P4/mmm", "cell": {"a": 3.055, "c": 7.987}, "sites": [["Sc", "1a", 0, 0, 0], ["Hf", "1b", 0, 0, 0.5], ["Ga", "2h", 0.5, 0.5, 0.2512]]}}, "notes_on_the_results": {"notes": ["The HfGa in the mixture lies 29 meV per atom below a measured form, which is in space group Pbcm (COD 1522450).", "The magnetic order is undecided, since the lowest states are too close to rank with confidence."]}, "run_times": {"relaxation_and_ground_state": ["The learned potential PET-MAD, first guess at the structure, which DFT may not use (4 atoms): 9 s on 4 vCPUs (Intel Xeon).", "r²SCAN single point, 9 runs: from 5 s (4 atoms, 384 k-points, light settings) to 58 s (16 atoms, 96 k-points, spin-polarised, light settings) on 4 vCPUs (Intel Xeon), summing to 2.7 min.", "r²SCAN single point, 2 runs (8 atoms, 1,536 k-points, spin-polarised): 10 to 37 s each on 16 vCPUs.", "r²SCAN relaxation (4 atoms, 486 k-points, spin-polarised, 4 steps): 18 s on 4 vCPUs (Intel Xeon).", "r²SCAN relaxation, 4 runs (spin-polarised): from 11 s (8 atoms, 264 k-points, 7 steps) to 31 s (4 atoms, 3,072 k-points, 4 steps) on 16 vCPUs (Intel Xeon), summing to 98 s.", "r²SCAN single point, 2 runs (8 atoms, spin-polarised, light settings): 16 s (192 k-points) and 30 s (243 k-points) on 4 vCPUs (Intel Xeon).", "r²SCAN single point with band energies (4 atoms, 3,072 k-points, bands at 278 k-points, spin-polarised): 14 s on 16 vCPUs (Intel Xeon).", "r²SCAN single point with density of states (4 atoms, 2,000 k-points, spin-polarised): 44 s on 4 vCPUs (Intel Xeon).", "r²SCAN+SOC single point with density of states (4 atoms, 2,000 k-points): 27 s on 16 vCPUs (Intel Xeon).", "Together these used 68 vCPU-minutes."]}}